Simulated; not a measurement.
{"material": "anatase TiO₂ with 1 Hf for Ti in 8 formula units, stress-free", "wanted": "its permittivity, soft modes and gap, as a capacitor's dielectric", "series": ["anatase TiO₂ with 1 M for Ti in 8 formula units, stress-free: M changes", "anatase TiO₂ with n times 1 Hf for Ti, in the lowest arrangement found, stress-free: the share changes", "anatase TiO₂ with n times 1 Hf for Ti, with its cations in a quasi-random order, stress-free: the share changes"], "method": "Plane-wave PAW DFT in VASP 6.6.1 (a patched build, r10), at 0 K and without spin, in a neutral periodic cell, Ti₇HfO₁₆. It has a cutoff of 600 eV, mostly the GW potentials, a correction for Pulay stress, and 8 k-points, moved a quarter of a step off Γ. The learned potential PET-MAD searched for distortions from 34 shaken starts, and PBEsol relaxed its lowest minimum. Each functional relaxed the atoms and the lattice itself, and went on downhill wherever a vibration at Γ was unstable, alone or with a strain, whose stiffness was taken from the learned potential. So only distortions with this cell's period were tried. Force constants are by central differences: along all 69 directions in PBEsol, and along the soft and polar ones (16 in r²SCAN+rVV10 and 16 in the LDA) in the others, with PBEsol's between the rest. Optical permittivities and Born charges are by perturbation theory, which VASP doesn't have for meta-GGAs. So each permittivity that is labelled r²SCAN+rVV10 has that functional's structure and forces, but PBEsol's optical part and Born charges on that structure. For fields of 1 MV/cm, the atoms are relaxed at fixed strain under the field's forces on their zero-field Born charges, with the symmetry that the field leaves. Gaps are on a finer mesh through Γ. A hybrid's is for the r²SCAN+rVV10 structure, as PBEsol's gap there plus the hybrid's change from it on a coarse mesh. The dielectric-dependent hybrid is PBE0 with its share of exact exchange set to 1 over PBEsol's mean optical permittivity there.", "definitions": "Permittivities are relative and at fixed strain, for one domain with classical ions at 0 K, and have no part from moving walls, hopping defects or carriers. a, b and c are the conventional axes of the ideal anatase structure, as this cell deforms them. Where it shears them, values along a, b and c are along the three perpendicular directions that lie nearest to them. A mean is a third of the trace. A numerical range is for every force constant being 0.1 eV/Å² stiffer or softer, and a permittivity is given as over a value where a direction that carries a dipole is too flat to resolve. The permittivity between two fields is the change in electric displacement over the change in field, each applied to the relaxed cell. An axis's soft mode is the lowest transverse vibration that gives at least a tenth of the ions' permittivity along it, or else the one that gives most. Where several give about a tenth, a slight change in the forces can change which that is. A negative frequency is an imaginary one. A polar distortion is one that allows a polarisation which the ions on their ideal sites wouldn't, and may be only a dopant's off-centring. Shifts are from the nearest ideal sites, less the anions' mean shift. Their polarisation has no part from the electrons, and includes that of the atoms that move around a dopant or vacancy, which isn't ferroelectricity. Space groups hold within 0.012 Å, and coordinations are Hoppe's effective ones. A cell's framework is the bonds of the cations on Ti's sites, up to 1.3 times each one's mean length. The cell counts as its phase while it keeps most of the ideal framework's bonds, gains few others, and keeps roughly its shape, so it may be tilted, distorted, or rebuilt around a dopant.", "known_errors": ["Against measurements, where the first method is judged by marks that were set beforehand. In these checks alone, a cell with any polar distortion counts as having a 1/ε of 0, since none of the measured crystals is ferroelectric.", "1/ε of rutile, anatase, SnO₂ and GeO₂ at room temperature, in r²SCAN+rVV10, PBEsol and the LDA: 7 values are off by a mean 27%, 31% and 21%, or with signs −23%, −31% and −19% (mark 20%). That misses.", "1/ε of rutile, titanates and BaZrO₃ under 50 K, in r²SCAN+rVV10, PBEsol and the LDA: 6 values are off by a mean 32%, 49% and 31%, or with signs −27%, −49% and −2.7% (mark 20%). That misses.", "1/ε between undoped oxides or their axes, in r²SCAN+rVV10, PBEsol and the LDA: 20 changes are off by 23%, 24% and 26% of their mean size (mark 50%); the sign is right in 20, 20 and 20 of 20 (mark 80%). That passes. Scored again afterwards, with each polar cell's own permittivity: 20 changes are off by 24%, 26% and 26% of their mean size; the sign is right in 20, 19 and 20 of 20.", "1/ε with doping or alloying, in rutile, perovskites and MgO, where Al in rutile has only a sign, in r²SCAN+rVV10, PBEsol and the LDA: 7 changes are off by 132%, 122% and 136% of their mean size (mark 50%); the sign is right in 8, 5 and 7 of 10 (mark 80%). That misses. Scored again afterwards, with each polar cell's own permittivity: 7 changes are off by 62%, 72% and 63% of their mean size; the sign is right in 8, 6 and 7 of 10.", "SrTiO₃'s permittivity between ±1 MV/cm at room temperature, from a fit that is probably extrapolated, and which of two directions in rutile a field lowers more, in r²SCAN+rVV10, PBEsol and the LDA: 1 value is off by 39%, 54% and 17%, or with signs 39%, 54% and 17% (mark 30%); the sign is right in 1, 1 and 1 of 1 (mark 100%). That misses.", "Undoped oxides' soft modes at room temperature, in r²SCAN+rVV10, PBEsol and the LDA: 11 values are off by a mean 17%, 27% and 15%, or with signs −14%, −27% and −9% (mark 15%). That misses.", "Undoped oxides' lattice constants at room temperature, in r²SCAN+rVV10, PBEsol and the LDA: 12 values are off by a mean 0.2%, 0.3% and 1.2%, or with signs −0.2%, −0.3% and −1.2% (mark 0.5%). That passes.", "Undoped oxides' optical permittivity, which for the first method is PBEsol's on its structure, in r²SCAN+rVV10, PBEsol and the LDA: 7 values are off by a mean 15%, 16% and 15%, or with signs 15%, 16% and 15% (mark 10%). That misses.", "Undoped oxides' gaps, mostly optical ones, in HSE06, the dielectric-dependent hybrid, r²SCAN+rVV10, PBEsol and the LDA: 18 values are off by a mean 8%, 6%, 29%, 42% and 40%, or with signs −2.6%, 3.0%, −29%, −42% and −40% (mark 10%); 11 changes are off by 38%, 20%, 38%, 48% and 43% of their mean size (mark 50%); the sign is right in 10, 11, 10, 9 and 10 of 11 (mark 80%). That passes.", "A ferroelectric cell's permittivity is that of one frozen domain. So a dopant or strain that makes it more polar can lower it here, and yet raise it at room temperature, by bringing the Curie point nearer. No such permittivity has a check against measurements.", "A finer k-mesh moved a soft mode's force constant by up to 0.1 eV/Å² in rutile, anatase and SrTiO₃, which is about 3% of a permittivity of 100, and 30% of one of 1,000. Equivalent axes can differ by as much. Four cases were repeated whole on finer meshes, which moved their gaps by under 1%.", "In the first 63 repeats in Quantum ESPRESSO, with other potentials, PBEsol's 1/ε differed by a median 3%. Soft crystals differed more: KTaO₃'s permittivity was about 330 here and 2,500 there, and BaO's 109 and 75.", "A doped cell is one arrangement, and not an average over them. So the arrangement, and the cell's shape, can decide the sign of a change, and of a trend with the share.", "The learned potential slightly favours polar forms. Of the first 135 cells that were searched again from another seed, two ended lower, by 1 and 4 meV per formula unit. "], "static_permittivity_along_a_b_c": {"r²SCAN+rVV10": [71.2, 71.2, 25.1], "PBEsol": [85.3, 85.3, 26.6], "LDA": [60.4, 60.4, 24.6]}, "mean_static_permittivity": {"r²SCAN+rVV10": 55.9, "PBEsol": 65.8, "LDA": 48.5}, "optical_permittivity_along_a_b_c": {"PBEsol on the r²SCAN+rVV10 structure": [6.5, 6.5, 5.91], "PBEsol": [6.49, 6.49, 5.9], "LDA": [6.53, 6.53, 5.91]}, "along b (the most polarisable axis in PBEsol)": {"static_permittivity's_numerical_range": {"r²SCAN+rVV10": [69.3, 73.4], "PBEsol": [82.0, 89.2], "LDA": [59.1, 61.7]}, "permittivity_between_fields_of_±1_MV_per_cm": {"r²SCAN+rVV10": 67.7, "PBEsol": 76.4, "LDA": 59.1}, "polarisation_gained_in_each_field_uC_per_cm2": {"r²SCAN+rVV10": [5.91, 5.91], "PBEsol": [6.67, 6.67], "LDA": [5.15, 5.15]}, "energy_stored_in_each_field_J_per_cm3": {"r²SCAN+rVV10": [2.86, 2.86], "PBEsol": [3.15, 3.15], "LDA": [2.53, 2.53]}}, "soft_mode_along_a_b_c_per_cm": {"r²SCAN+rVV10": [100, 100, 307], "PBEsol": [87, 87, 295], "LDA": [110, 110, 309]}, "its_share_of_the_ions'_permittivity": {"r²SCAN+rVV10": [0.29, 0.29, 0.41], "PBEsol": [0.36, 0.36, 0.42], "LDA": [0.19, 0.19, 0.39]}, "the_cell's_lowest_and_highest_optical_vibration_per_cm": {"PBEsol": [57, 844]}, "gap_eV": {"r²SCAN+rVV10": 2.54, "PBEsol": 2.15, "LDA": 2.12, "HSE06": 3.69, "dielectric-dependent hybrid": 3.58}, "dielectric-dependent_hybrid's_share_of_exact_exchange": 0.159, "space_group": {"r²SCAN+rVV10": "P-42m", "PBEsol": "P-42m", "LDA": "P-42m"}, "a_b_c_A": {"r²SCAN+rVV10": [3.8, 3.8, 9.676], "PBEsol": [3.795, 3.795, 9.704], "LDA": [3.767, 3.767, 9.617]}, "angles_deg": {"r²SCAN+rVV10": [90.0, 90.0, 90.0], "PBEsol": [90.0, 90.0, 90.0], "LDA": [90.0, 90.0, 90.0]}, "volume_per_formula_unit_A3": {"r²SCAN+rVV10": 34.92, "PBEsol": 34.93, "LDA": 34.12}, "mean_polar_shift_of_Ti_along_a_b_c_A": {"r²SCAN+rVV10": [0.0, 0.0, 0.0], "PBEsol": [0.0, 0.0, 0.0], "LDA": [0.0, 0.0, 0.0]}, "what_explains_them_in_r²SCAN+rVV10": {"by_element": {"Ti": {"mean_bond_A": 1.949, "shortest_bond_A": 1.9, "coordination": 5.9, "largest_shift_A": 0.07, "mean_PBEsol_born_charge_along_a_b_c_e": [6.47, 6.47, 5.55]}, "Hf": {"mean_bond_A": 2.047, "shortest_bond_A": 2.026, "coordination": 5.9, "largest_shift_A": 0.0, "mean_PBEsol_born_charge_along_a_b_c_e": [5.81, 5.81, 5.75]}, "O": {"largest_shift_A": 0.11, "mean_PBEsol_born_charge_along_a_b_c_e": [-3.19, -3.19, -2.79]}}, "framework's_bonds": {"ideal": 48, "lost": 0, "new": 0}, "valence_edge": {"over_the_mean_potential_at_the_oxygen_cores_eV": 122.28, "elements'_shares": {"O": 0.97}}, "conduction_edge": {"over_the_mean_potential_at_the_oxygen_cores_eV": 124.82, "elements'_shares": {"Ti": 0.97}}}, "changes": {"from": "anatase TiO₂, stress-free", "1000 over the mean static permittivity": {"r²SCAN+rVV10": -3.1, "PBEsol": -4.1, "LDA": -1.8, "methods_agree_on_the_sign": "yes"}, "the permittivity between fields of ±1 MV/cm along the most polarisable axis": {"r²SCAN+rVV10": 10.4, "PBEsol": 13.8, "LDA": 6.0, "methods_agree_on_the_sign": "yes"}, "the gap, in eV": {"r²SCAN+rVV10": -0.01, "PBEsol": 0.01, "LDA": 0.01, "HSE06": 0.0, "dielectric-dependent hybrid": 0.08, "methods_agree_on_the_sign": "too close to tell"}}, "r²SCAN+rVV10_structure": {"cell_A": [[3.8, 3.8, 0.0], [3.8, -3.8, 0.0], [0.0, 0.0, -9.676]], "fractional_positions": {"Ti": "0.0000 0.5000 0.5000; 0.2474 0.2526 0.2433; 0.0000 0.0000 0.0000; 0.2474 0.7474 0.7567; 0.7526 0.2526 0.7567; 0.7526 0.7474 0.2433; 0.5000 0.5000 0.0000", "Hf": "0.5000 0.0000 0.5000", "O": "0.0000 0.5000 0.2865; 0.0000 0.5000 0.7135; 0.0000 0.0000 0.7961; 0.5000 0.0000 0.2828; 0.2491 0.2509 0.0398; 0.2415 0.2585 0.4491; 0.5000 0.0000 0.7172; 0.0000 0.0000 0.2039; 0.2415 0.7415 0.5509; 0.2491 0.7491 0.9602; 0.5000 0.5000 0.7961; 0.7585 0.2585 0.5509; 0.7509 0.7491 0.0398; 0.7585 0.7415 0.4491; 0.7509 0.2509 0.9602; 0.5000 0.5000 0.2039"}}, "run_times": ["a search with the learned potential PET-MAD (24 atoms): 83 s on 16 vCPUs (AMD EPYC).", "PBEsol relaxation in VASP, 2 runs (24 atoms): 85 to 123 s each on 16 vCPUs (AMD EPYC, Intel Xeon).", "PBEsol forces on displaced atoms in VASP (24 atoms): 1,347 s on 16 vCPUs (AMD EPYC).", "r²SCAN+rVV10 relaxation in VASP (24 atoms): 1,061 s on 16 vCPUs (AMD EPYC).", "PBEsol permittivity and Born charges by perturbation theory in VASP, 2 runs (24 atoms): 489 to 523 s each on 16 vCPUs (Intel Xeon).", "r²SCAN+rVV10 forces on displaced atoms in VASP, 2 runs (24 atoms): 523 to 659 s each on 16 vCPUs (AMD EPYC, Intel Xeon).", "r²SCAN+rVV10 relaxation under constant forces in VASP (24 atoms): 1,091 s on 16 vCPUs (AMD EPYC).", "r²SCAN+rVV10 levels on a fine mesh in VASP (24 atoms): 599 s on 16 vCPUs (AMD EPYC).", "PBEsol relaxation under constant forces in VASP (24 atoms): 135 s on 16 vCPUs (Intel Xeon).", "PBEsol levels on a fine mesh in VASP, 2 runs (24 atoms): 237 to 250 s each on 16 vCPUs (AMD EPYC).", "LDA relaxation in VASP (24 atoms): 332 s on 16 vCPUs (AMD EPYC).", "LDA forces on displaced atoms in VASP (24 atoms): 486 s on 16 vCPUs (AMD EPYC).", "LDA permittivity and Born charges by perturbation theory in VASP (24 atoms): 442 s on 16 vCPUs (Intel Xeon).", "LDA relaxation under constant forces in VASP (24 atoms): 159 s on 16 vCPUs (AMD EPYC).", "LDA levels on a fine mesh in VASP (24 atoms): 399 s on 16 vCPUs (AMD EPYC).", "HSE06 single point in VASP (24 atoms): 934 s on 32 vCPUs (AMD EPYC).", "dielectric-dependent hybrid single point in VASP (24 atoms): 885 s on 32 vCPUs (AMD EPYC)."]}